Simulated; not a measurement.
{"formula": "Mg3Cu4Al2", "space_group": "C2/m", "property": "relaxed structure and formation energy", "method": {"name": "r²SCAN", "program": "dft", "known_error": "On alloys and other crystals with few anions or none in our tests, it missed measured formation enthalpies by 0.05 eV per atom and volumes by 1.5% on average. Its competing phases and elements may have used any of our builds. Put on one zero, their energies agreed within 0.13 meV per atom in nine of ten, but about one magnetic run in fifty ended in another state."}, "notes": ["A learned potential took the relaxation's first steps, and DFT finished it. No distortion of lower symmetry was looked for, except any that an order of spins or orbitals brings, so the crystal may be unstable against one.", "The hull is built from a list of measured and predicted phases of these elements, in the same method. Most of those were relaxed by a learned potential and then loosely by DFT, which in a few left the potential's cell as it was.", "In our tests the cohesive energies of 22 transition metals missed by 0.4 eV per atom on average, and a compound carries its elements' errors in proportion.", "The states at the Fermi level are averaged over about 0.1 eV.", "A label such as Mg1 counts that element's sites, in the structure's order.", "The formation energy is relative to hcp Mg, fcc Cu and fcc Al."], "values": {"formation_energy_eV_per_atom": -0.127, "energy_above_hull_meV_per_atom": 103, "cohesive_energy_eV_per_atom": 3.23, "band_gap_eV": 0.0, "states_at_fermi_level_per_eV_per_atom": 0.26, "unenhanced_sommerfeld_coefficient_mJ_per_K2_per_mol_of_atoms": 0.61, "density_g_per_cm3": 4.36, "volume_Å3_per_atom": 16.12, "magnetic_order": "none", "dimensions_of_bonding": 3, "is_polar": false, "nearest_neighbours_Å": {"Cu–Al": 2.42, "Cu–Cu": 2.44, "Mg–Cu": 2.62}, "neighbours": {"Mg1": "8 Cu (2 at 2.62, 4 at 2.96 and 2 at 3.07 Å, the nearest two 180° apart) and 6 Al (2 at 3.14 and 4 at 3.35 Å)", "Mg2": "6 Cu (2 at 2.68, 2 at 2.79 and 2 at 2.83 Å), 1 Mg at 2.91 Å and 4 Al (1 at 2.94, 1 at 2.95 and 2 at 3.06 Å)", "Cu1": "2 Cu at 2.44 and 2.58 Å, 2 Al at 2.47 Å and 6 Mg at 2.68 to 3.07 Å", "Cu2": "3 Al (2 at 2.42 and 1 at 2.44 Å), 3 Cu (2 at 2.52 and 1 at 2.58 Å) and 4 Mg (1 at 2.62, 1 at 2.68 and 2 at 2.96 Å)", "Al": "5 Cu (2 at 2.42, 1 at 2.44 and 2 at 2.47 Å) and 7 Mg at 2.94 to 3.35 Å [distorted icosahedron]"}, "lowest_mixture_of_other_formulas": [{"formula": "Mg2Cu3Al", "space_group": "P6_3/mmc", "share_of_atoms": 0.471, "formation_energy_eV_per_atom": -0.232, "structure_is_from": "Alexandria"}, {"formula": "Mg3Cu2Al", "space_group": "Fd-3m", "share_of_atoms": 0.275, "formation_energy_eV_per_atom": -0.192, "structure_is_by_analogy": true}, {"formula": "Mg2Cu6Al5", "space_group": "Pm-3", "share_of_atoms": 0.255, "formation_energy_eV_per_atom": -0.255, "structure_is_from": "the Materials Project"}], "energy_above_that_mixture_meV_per_atom": 100}, "structure": {"cell": {"a": 9.074, "b": 4.14, "c": 7.782, "beta": 96.92}, "sites": [["Mg", "2a", 0, 0, 0], ["Mg", "4i", 0.3804, 0, 0.6093], ["Cu", "4i", 0.0883, 0, 0.6309], ["Cu", "4i", 0.2702, 0, 0.9134], ["Al", "4i", 0.3091, 0, 0.2291]], "relaxed_in": "r²SCAN", "before_relaxation": {"source": "a calculated one from the Alexandria database", "space_group": "C2/m", "cell": {"a": 9.044, "b": 4.152, "c": 7.951, "beta": 96.7}, "sites": [["Mg", "2a", 0, 0, 0], ["Mg", "4i", 0.3776, 0, 0.6059], ["Cu", "4i", 0.0854, 0, 0.6324], ["Cu", "4i", 0.2751, 0, 0.9136], ["Al", "4i", 0.3115, 0, 0.2278]]}}, "notes_on_the_results": {"notes": ["The crystal lies 103 meV per atom above another structure of this formula, one from the Materials Project in space group C2/m too but with its atoms arranged differently. That structure has a formation energy of −0.230 eV per atom and 14.9 Å³ per atom, and is listed with 18 atoms in its primitive cell. On its own mesh of k-points, that structure's gap is zero in r²SCAN.", "No lower state came from starting with parallel spins."]}, "run_times": {"relaxation_and_ground_state": ["The learned potential PET-MAD, first guess at the structure, which DFT may not use (9 atoms): 20 s on 4 vCPUs (AMD EPYC).", "r²SCAN single point, 2 runs (9 atoms): 11 s (240 k-points, light settings) and 17 s (72 k-points, spin-polarised) on 4 vCPUs (Intel Xeon).", "r²SCAN single point, 3 runs (9 atoms): from 5 s (240 k-points, spin-polarised, light settings) to 14 s (675 k-points) on 16 vCPUs, summing to 29 s.", "r²SCAN relaxation, 2 runs (9 atoms): 7 s (300 k-points, 6 steps) and 19 s (675 k-points, 4 steps) on 16 vCPUs.", "r²SCAN single point with band energies (9 atoms, 300 k-points, bands at 432 k-points): 8 s on 16 vCPUs (AMD EPYC).", "Together these used 20 vCPU-minutes."]}}